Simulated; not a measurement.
{"guest": "S", "face": "Pd(100)", "about": "S on the face and between the atoms under it. That bears on whether it gathers at the face of a growing film of Pd, or is buried in it.", "coverage": "1 S atom in the cell, or 1.6 on each nm²", "method": "Plane-wave PAW DFT in VASP 6.6.1, with its usual datasets at 450 eV. rev-vdW-DF2 made the structures, from the proposals of the learned potential PET-MAD. RPBE, BEEF-vdW and r²SCAN+rVV10 are single points on those, with all lengths scaled to each one's own lattice. The face is an ideal one, in a small cell with no other defect, and energies are electronic unless they say otherwise. The slab is Pd48, 9.7 Å thick with its lowest 16 atoms held, in a cell of 0.61 nm² by 23.3 Å. Its k-mesh is 3×3 for structures and 5×5 for energies, which are extrapolated from a Gaussian smearing of 0.2 eV, and have a dipole correction. The slab's runs have no spin, and each state was tested for a magnet from one start in rev-vdW-DF2. Against rev-vdW-DF2's, lengths are +1.8% in RPBE, +1.8% in BEEF-vdW, -0.3% in r²SCAN+rVV10. A depth is measured from the surface that a ball of radius 4 Å traces as it rolls over the film's nuclei. An atom is on the face where that is negative, shallow down to 2.15 Å, and deep from there to 4.3 Å.", "search": "PET-MAD relaxed 44 starts of the atom, on the face and under it, and found 4 minima that leave the other atoms on their sites. DFT relaxed the lowest few of each zone, and also started in up to three shallow holes where PET-MAD has no minimum. A zone's state is the lowest that ended there. Any structure in which whole planes of the film had slid was set aside, even if lower, since these values are for the unfaulted film. PET-MAD then tried 16 bands between near minima, and 48 pushes of the atom. A top is the highest saddle that DFT converged on the lowest route that was found between two states, and was followed down on both sides. A route may begin at any site on the face whose depth is less than −0.8 Å, since moves along the face are taken to be easier. A lower state or route may exist, and a hop this near the face needn't have the bulk's barrier. Last, as a test, each buried state with a film atom over 0.6 Å off its clean site was shaken at random, by about 0.08 Å an atom, and relaxed again. One such shake can miss an unstable state.", "known_errors": ["Our check against measurements, mostly quoted ones, had only lone atoms in pure metals, with no halogen and only two on a lattice site. It added the interstitials' zero-point energies. For the deepest H's energy against the enthalpy of solution in the bulk, in 14 cases (H), rev-vdW-DF2 was off by a mean 0.11 eV (24% of their mean size), and by 21% in the changes between them, which met our mark. The first figure is 42% in RPBE, 52% in BEEF-vdW and 23% in r²SCAN+rVV10. For the face's state against the deepest, beside the enthalpy of segregation, in 15 cases (C, S, Si and H), rev-vdW-DF2 was off by a mean 0.29 eV (23% of their mean size), and by 56% in the changes between them, which missed our mark. The first figure is 25% in RPBE, 25% in BEEF-vdW and 30% in r²SCAN+rVV10. Those on a lattice site were off by 0.70 eV (50%) and 0.75 eV (79%), against measurements that we had marked beforehand as weak.", "For the barriers against measured ones, most of which are of diffusion in the bulk and were set beside the inner hop's, in 15 cases (C, H, N and O), rev-vdW-DF2 was off by a mean 0.24 eV (18% of their mean size), and by 34% in the changes between them, which missed our mark. The first figure is 17% in RPBE, 19% in BEEF-vdW and 19% in r²SCAN+rVV10.", "In random samples, the differences between a case's states and tops moved by a mean 0.01 eV (1% of their mean size) and at most 0.10 eV, in 174 cases, with two more k-points each way in rev-vdW-DF2. Lone atoms' formation energies then moved by a mean 0.01 eV (1% of their mean size) and at most 0.14 eV, in 171 cases. The Bader charges' grid wasn't tested.", "Our DFT code, a second code with its own datasets, differed on the energies between states and tops by a mean 0.02 eV (1% of their mean size) and at most 0.14 eV, in 122 cases, and in r²SCAN+rVV10 by a mean 0.02 eV (1% of their mean size) and at most 0.15 eV, in 122 cases. It didn't repeat the formation energies.", "On lattice sites, a larger slab moved those differences in rev-vdW-DF2 by a mean 0.11 eV (13% of their mean size) and at most 0.53 eV, in 18 cases, and the formation energies by a mean 0.09 eV (5% of their mean size) and at most 0.59 eV, in 20 cases.", "Between the atoms, a larger slab moved those differences in rev-vdW-DF2 by a mean 0.08 eV (4% of their mean size) and at most 0.37 eV, in 9 cases, and the formation energies by a mean 0.05 eV (4% of their mean size) and at most 0.20 eV, in 9 cases.", "With three times the starts, on the same potential, 1 of 119 states and 1 of 15 tops were new or over 0.05 eV lower."], "barriers": {"from the face to the shallow state": "None is given, as the shallow state fell when shaken.", "from the shallow state to the deep state": "None is given, as the shallow state fell when shaken."}, "notes_on_the_results": {"doubts": ["The shallow state has one of the film's atoms 1.3 Å off its site, so its energy includes that rearrangement."]}, "run_times": ["rev-vdW-DF2 single points on a crystal at several volumes in VASP (1 atoms): 374 s on 16 vCPUs (AMD EPYC).", "RPBE single points on a crystal at several volumes in VASP (1 atoms): 25 s on 16 vCPUs (AMD EPYC).", "BEEF-vdW single points on a crystal at several volumes in VASP (1 atoms): 225 s on 16 vCPUs (Intel Xeon).", "r²SCAN+rVV10 single points on a crystal at several volumes in VASP (1 atoms): 84 s on 16 vCPUs (AMD EPYC).", "a search with the learned potential PET-MAD, 4 runs (48 to 49 atoms): 18 to 1,439 s each on 16 vCPUs (AMD EPYC, Intel Xeon).", "rev-vdW-DF2 relaxation of a slab in VASP, with the learned potential PET-MAD choosing the steps, 7 runs (48 to 49 atoms): 341 to 1,280 s each on 16 vCPUs (AMD EPYC, Intel Xeon).", "rev-vdW-DF2 single point on a slab in VASP, with Bader's charges by critic2, 6 runs (48 to 49 atoms): 614 to 1,105 s each on 16 vCPUs (AMD EPYC, Intel Xeon).", "RPBE, BEEF-vdW and r²SCAN+rVV10 single points on a slab in VASP, 6 runs (48 to 49 atoms): 2,013 to 4,209 s each on 16 vCPUs (AMD EPYC, Intel Xeon).", "rev-vdW-DF2 test for spin in VASP (48 atoms): 1,107 s on 16 vCPUs (AMD EPYC).", "rev-vdW-DF2 test for spin, force constants of a guest, and single point without it in VASP, 5 runs (49 atoms): 1,326 to 2,550 s each on 16 vCPUs (AMD EPYC, Intel Xeon).", "rev-vdW-DF2 band between two minima in VASP, with the learned potential PET-MAD choosing the steps, 2 runs (49 atoms): 9,729 to 16,651 s each on 32 vCPUs (AMD EPYC, Intel Xeon).", "rev-vdW-DF2 relaxation of a molecule, and its single points in four functionals, in VASP, 2 runs (2 to 3 atoms): 132 to 206 s each on 16 vCPUs (AMD EPYC)."]}